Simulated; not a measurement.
{"formula": "CrPSeS3", "space_group": "C2/m", "property": "lattice thermal conductivity", "of": {"temperature_K": 300}, "method": {"name": "the phonons' Boltzmann equation with three-phonon, four-phonon and isotope scattering but none by spins, and wave-like tunnelling between branches, on forces from r²SCAN+rVV10", "program": "The DFT code, phono3py 4.13 and FourPhonon 1.3, with our own scripts for the force constants", "known_error": "In our test of r²SCAN+rVV10 near 300 K on 14 crystals of layers or chains, and none of molecules, it was typically a factor of 1.4 from the measured value, and mostly too high. None of those was a metal or a magnet, or held hydrogen."}, "notes": ["Se and S are ordered here on sites with like surroundings, over which a real sample may mix them at random. The conductivity is the ordered model's. Scattering by disorder is left out, so the disordered alloy's may be several times lower, above all where it mixes unlike masses.", "The conductivity is a mean over directions, for the perfect lattice as it is at 0 K, whether or not that survives to this temperature.", "The force constants were fitted to the forces in 58 randomly displaced supercells, with Born charges found by perturbation theory with PBEsol+U, on the crystal as relaxed in that, with a U of 2.8 eV on Cr.", "Across weak bonds the value is the least sure: in three layered crystals, other random supercells moved it by 11 to 24%, and the ratio of the best direction to the worst by up to 37%.", "The forces are those of the antiferromagnetic state that was calculated, at 0 K. Heat that the spins carry is left out, and so is their scattering of phonons. That scattering would lower the lattice's part, above all where the spins are disordered. In our test at 300 K, MnF₂, MnO and MnTe, and NiO and Fe₂O₃ with a U, came out at 0.7 to 1.4 times their measured conductivities, but Cr₂O₃ at 3.4 times.", "The strongest bonds set the cubic forces' share, which says little of a loosely held atom.", "The carriers' medians are weighted by the heat that each mode carries, and that of the free path needn't be the product of the other two. These medians follow whichever modes still carry the heat, so more scattering can raise them.", "The carriers' speed along a direction is only its part that way, and the figures that name no direction are of the mean.", "Branches are counted from the lowest at each wavevector.", "The phonons' mesh has 810 wavevectors, and a listed mode's share of the heat is that of all its equivalent wavevectors together. The modes nearest Γ also stand for the longer waves that the mesh misses, so their shares, and those of the lowest frequencies, depend on the mesh.", "Tunnelling between branches is in the conductivity, and is left out of the shares of the heat and of the medians.", "The grains' walls are taken to scatter every phonon. The values by axis within one grain include tunnelling.", "An element's sites are numbered in the order in which the structure lists them.", "The heat capacity and the diffusivity too are the vibrations' alone.", "Wavevectors q are in the reciprocal axes of the conventional cell.", "The remaining notes are on the crystal's structure and ground state.", "Without a U, the gap in r²SCAN+rVV10 of a compound with moments on an open d shell can be several times too narrow.", "r²SCAN+rVV10 can choose the wrong magnetic order, or give one to a crystal that really has none."], "values": {"conductivity_W_per_m_K": 8.2, "conductivity_by_axis_W_per_m_K": {"a": 13, "b": 9.6, "c": 1.7}, "isotopically_pure_conductivity_W_per_m_K": 8.3, "conductivity_in_100_nm_grains_W_per_m_K": 4.5, "conductivity_by_axis_within_one_100_nm_grain_W_per_m_K": {"a": 7.0, "b": 5.5, "c": 0.82}, "frequency_below_which_heat_is_carried_in_100_nm_grains_cm-1": {"50%": 60, "90%": 153}, "percent_of_heat_by_the_lowest_three_branches_in_100_nm_grains": 74, "lattice_thermal_diffusivity_mm2_per_s": 4.9, "isochoric_heat_capacity_MJ_per_m3_K": 1.67, "heat_carriers": {"median_free_path_nm": 74, "median_speed_km_per_s": 2.6, "median_lifetime_ps": 25, "percent_of_heat_capacity_that_carries_half_the_heat": 1.3}, "heat_carriers_along_the_best_direction": {"median_speed_km_per_s": 2.6, "median_lifetime_ps": 26, "percent_of_heat_capacity_that_carries_half_the_heat": 0.72}, "heat_carriers_along_the_worst_direction": {"median_speed_km_per_s": 1.4, "median_lifetime_ps": 44, "percent_of_heat_capacity_that_carries_half_the_heat": 0.2}, "frequency_below_which_heat_is_carried_cm-1": {"50%": 46, "90%": 123}, "percent_of_heat_by_frequency_cm-1": {"0 to 40": 40, "40 to 60": 27, "60 to 80": 17, "80 to 100": 3, "100 to 120": 3, "120 to 140": 3, "140 to 160": 2, "over 160": 5}, "percent_of_heat_by_branch": {"1": 23, "2": 32, "3": 29, "4": 2, "5": 1, "6": 1, "7 to 36": 12}, "modes_that_carry_the_most_heat": [{"branch": 3, "at": "q = (1/5, 0, 0)", "equivalent_wavevectors": 2, "frequency_cm-1": 34, "speed_km_per_s": 5.6, "lifetime_ps": 95, "percent_of_heat": 3.0}, {"branch": 3, "at": "q = (0, 1/9, 0)", "equivalent_wavevectors": 2, "frequency_cm-1": 24, "speed_km_per_s": 4.7, "lifetime_ps": 130, "percent_of_heat": 2.3}, {"branch": 2, "at": "q = (1/5, 1/9, 0)", "equivalent_wavevectors": 4, "frequency_cm-1": 23, "speed_km_per_s": 3.1, "lifetime_ps": 140, "percent_of_heat": 2.3}, {"branch": 3, "at": "q = (1/5, 0, −1/9)", "equivalent_wavevectors": 2, "frequency_cm-1": 36, "speed_km_per_s": 5.2, "lifetime_ps": 84, "percent_of_heat": 1.9}, {"branch": 3, "at": "q = (0, 1/9, 1/9)", "equivalent_wavevectors": 4, "frequency_cm-1": 27, "speed_km_per_s": 4.0, "lifetime_ps": 72, "percent_of_heat": 1.9}, {"branch": 3, "at": "q = (1/5, 0, 1/9)", "equivalent_wavevectors": 2, "frequency_cm-1": 36, "speed_km_per_s": 5.3, "lifetime_ps": 72, "percent_of_heat": 1.7}, {"branch": 2, "at": "q = (0, 1/9, 1/9)", "equivalent_wavevectors": 4, "frequency_cm-1": 21, "speed_km_per_s": 3.4, "lifetime_ps": 73, "percent_of_heat": 1.4}, {"branch": 3, "at": "q = (1/5, 1/9, 0)", "equivalent_wavevectors": 4, "frequency_cm-1": 44, "speed_km_per_s": 5.4, "lifetime_ps": 29, "percent_of_heat": 1.4}], "heat_capacity_weighted_anharmonic_linewidth_percent_of_frequency": 0.67, "cubic_forces_at_classical_thermal_displacements_percent_of_harmonic": 16, "four_phonon_percent_of_heat_carrying_phonons_scattering": 6, "tunnelling_percent_of_conductivity": 1}, "structure": {"cell": {"a": 11.202, "b": 7.388, "c": 6.185, "beta": 90.9}, "sites": [["Cr", "4g", 0, 0.24, 0], ["P", "4i", 0.1979, 0, 0.837], ["Se", "4i", 0.3978, 0, 0.7947], ["S", "4i", 0.1262, 0, 0.1467], ["S", "8j", 0.1347, 0.2312, 0.7042]], "relaxed_in": "r²SCAN+rVV10", "starting_structure": "a calculated one from the Open Quantum Materials Database"}, "ground_state": {"method": "r²SCAN+rVV10", "program": "dft", "energy_above_hull_meV_per_atom": 0, "magnetic_order": "antiferromagnetic"}, "notes_on_the_results": {"notes": ["The conductivity would be 8% higher without four-phonon scattering, and 4% lower in the relaxation-time approximation.", "Our own correction for the longest sound waves, which phono3py's mesh samples poorly, gives 11% of the conductivity.", "By the fitted force constants, the lowest optical mode at Γ is 78 cm⁻¹, with 74% of its kinetic energy on S (68% on S2), 13% on Se and 13% on Cr; and the lowest mode of the waves that double the cell, at q = (0, 0, 1/2), is 31 cm⁻¹, moving the atoms mostly along a, with 35% of its kinetic energy on S (22% on S2 and 13% on S1), 32% on Se, 21% on Cr and 12% on P. Under 40 cm⁻¹ the fit can be off by tens of cm⁻¹, and can hide a weak instability. A mode can be low because its atoms are heavy, so these shares needn't show which atom is held most loosely.", "A separate calculation of its harmonic spectrum, by frozen waves, found no imaginary mode at its own wavevectors."]}, "run_times": {"this_property": ["Drawing of randomly displaced supercells: 2 s on 4 vCPUs (AMD EPYC).", "r²SCAN+rVV10 single point, 62 runs (spin-polarised): from 28 s (72 atoms, 6 k-points) to 2.7 min (120 atoms, 2×2×2 k-mesh) on 16 vCPUs, summing to 62 min.", "PBEsol+U single point (24 atoms, 16 k-points, spin-polarised): 17 s on 4 vCPUs (AMD EPYC).", "PBEsol+U relaxation, 2 runs (24 atoms, spin-polarised): 16 s (16 k-points, 8 steps) and 19 s (72 k-points, 2 steps) on 16 vCPUs (AMD EPYC).", "PBEsol+U single point with band energies, 3 runs (24 atoms, 72 k-points, spin-polarised): from 19 s (bands at 53 k-points) to 23 s (bands at 21 k-points) on 16 vCPUs (AMD EPYC), summing to 63 s.", "PBEsol+U DFPT permittivity and Born charges with their ground state (24 atoms, 48 k-points, further k-points of its own for the field's response, spin-polarised): 3.0 min on 16 vCPUs (AMD EPYC).", "phono3py and FourPhonon, phonon Boltzmann transport with three-phonon scattering and randomly sampled four-phonon processes, after a fit of force constants to given forces (12 atoms, 810 three-phonon q-points): 6.3 min on 16 vCPUs (AMD EPYC).", "Together these used 20 vCPU-hours."]}}